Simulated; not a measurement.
{"formula": "Ba2LaNpO6", "space_group": "P2_1/c", "property": "electric field gradients and quadrupole couplings", "method": {"name": "r²SCAN+U (U = 1 eV on Np)", "program": "dft", "known_error": "In our tests on 74 crystals, none a known magnet or with a U, 83 quadrupole couplings lay typically 10% from the measured ones, but small ones can be far off, and in four salts with nearly degenerate d orbitals Fe's Mössbauer splittings were mostly 1.6 to 3 times too large."}, "notes": ["The gradients are for atoms at rest. Vzz is the tensor's principal value of largest size. A coupling is the size of eQVzz/h, for the isotope's tabulated quadrupole moment Q (Stone, IAEA, INDC(NDS)-0833, 2021). A site's number counts its element's sites in the structure's order.", "Spin–orbit coupling is left out, which can move the gradients at and beside Np. In our tests it moved some heavy elements' by next to nothing, and Bi's in Bi₂Se₃ by over half.", "The gradients are those of the magnetic state, whose order, uneven filling of the orbitals or slight distortion can give a site a gradient or an asymmetry that the structure's symmetry forbids. Where it makes a site's atoms differ, the largest is given. An NQR line leaves out the hyperfine field of that order, which would split it.", "The remaining notes are on the crystal's structure and ground state.", "The ground state's moments on neptunium are the spins alone, without the orbital moments that spin–orbit coupling brings. The real moments on neptunium, and their order, may be quite different, or they may vanish.", "With spin–orbit coupling a gap in r²SCAN+U is usually too narrow, so it needn't be nearer the real one than the gap without.", "r²SCAN+U can choose the wrong magnetic order, or give one to a crystal that really has none."], "caution": "The crystal's structure or ground state is in some doubt; see the notes after the results.", "values": {"sites": {"Ba": {"Vzz_1e21_V_per_m2": -8.72, "asymmetry": 0.06, "isotope": "137Ba", "quadrupole_coupling_size_MHz": 49.8, "highest_NQR_line_MHz": 24.9}, "La": {"Vzz_1e21_V_per_m2": 3.73, "asymmetry": 0.07, "Vzz_axis": "at 50° to its shortest bond (to O)", "isotope": "139La", "quadrupole_coupling_size_MHz": 18.6, "highest_NQR_line_MHz": 3.98}, "Np": {"Vzz_1e21_V_per_m2": null}, "O1": {"Vzz_1e21_V_per_m2": -0.4, "asymmetry": 0.77, "isotope": "17O", "quadrupole_coupling_size_MHz": 0.245, "highest_NQR_line_MHz": 0.067}, "O2": {"Vzz_1e21_V_per_m2": -1.21, "asymmetry": 0.73, "isotope": "17O", "quadrupole_coupling_size_MHz": 0.747, "highest_NQR_line_MHz": 0.207}, "O3": {"Vzz_1e21_V_per_m2": -1.08, "asymmetry": 0.1, "isotope": "17O", "quadrupole_coupling_size_MHz": 0.67, "highest_NQR_line_MHz": 0.201}}}, "structure": {"cell": {"a": 6.282, "b": 6.283, "c": 10.823, "beta": 124.98}, "sites": [["Ba", "4e", 0.2565, 0.0285, 0.7501], ["La", "2a", 0, 0, 0], ["Np", "2d", 0.5, 0, 0.5], ["O", "4e", 0.1778, 0.0248, 0.2642], ["O", "4e", 0.2717, 0.6993, 0.0418], ["O", "4e", 0.3473, 0.2282, 0.0474]], "relaxed_in": "r²SCAN+U (U = 1 eV on Np)", "starting_structure": "a calculated one from the Alexandria database"}, "ground_state": {"method": "r²SCAN+U", "program": "dft", "energy_above_hull_meV_per_atom": 0, "magnetic_order": "antiferromagnetic"}, "notes_on_the_results": {"notes": ["In 10²¹ V/m², Vzz comes out as −7.54 (asymmetry 0.38) at Np. That isn't given as a value, since the f shell may be partly filled, and this calculation can't be relied on for which of its orbitals are filled.", "Among the atoms of La, Vzz lies along 2 different directions.", "The remaining notes are on the crystal's structure and ground state.", "The electrons with a U may settle in several states, and this is the lowest that a search found in this cell.", "The ground state's band edges weren't searched for again with spin–orbit coupling, so its gap with that may be too wide."]}, "run_times": {"this_property": ["r²SCAN+U single point with electric field gradients (40 atoms, 54 k-points, spin-polarised): 50 s on 16 vCPUs (AMD EPYC)."]}}